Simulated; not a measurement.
{"formula": "Ni13Pt3", "space_group": "Amm2", "property": "relaxed structure and formation energy", "method": {"name": "r²SCAN", "program": "dft", "known_error": "On magnetic metals in our tests, it missed measured formation enthalpies by 0.08 eV per atom and volumes by 2% on average. Its competing phases and elements may have used one too. Put on one zero, their energies agreed within 0.13 meV per atom in nine of ten, but about one magnetic run in fifty ended in another state."}, "notes": ["A learned potential took the relaxation's first steps, and DFT finished it. No distortion of lower symmetry was looked for, except any that an order of spins or orbitals brings, so the crystal may be unstable against one.", "The values with spin–orbit coupling rest on a further run, with no atom moved and the spins started along c. All the others leave it out.", "The hull is built from a list of measured and predicted phases of these elements, in the same method. Most of those were relaxed by a learned potential and then loosely by DFT, which in a few left the potential's cell as it was.", "In our tests the cohesive energies of 22 transition metals missed by 0.4 eV per atom on average, and a compound carries its elements' errors in proportion.", "The states at the Fermi level are averaged over about 0.1 eV.", "A label such as Ni1 counts that element's sites, in the structure's order.", "The formation energy is relative to ferromagnetic fcc Ni and fcc Pt.", "Our list of phases has no other structure of this formula, so none was compared.", "r²SCAN can give a metal moments that are too large, or that the real one lacks, and can choose the wrong order."], "values": {"formation_energy_eV_per_atom": -0.044, "energy_above_hull_meV_per_atom": 23, "cohesive_energy_eV_per_atom": 4.89, "band_gap_eV": 0.0, "states_at_fermi_level_per_eV_per_atom": 1.24, "unenhanced_sommerfeld_coefficient_mJ_per_K2_per_mol_of_atoms": 2.93, "density_g_per_cm3": 12.08, "volume_Å3_per_atom": 11.58, "magnetic_order": "ferromagnetic", "kind_of_order_is_decided_in_this_method": true, "net_moment_μB_per_formula_unit": 10.97, "formation_energy_with_spin_orbit_eV_per_atom": -0.042, "band_gap_with_spin_orbit_eV": 0.0, "states_at_fermi_level_with_spin_orbit_per_eV_per_atom": 1.25, "dimensions_of_bonding": 3, "is_polar": true, "nearest_neighbours_Å": {"Ni–Ni": 2.45, "Ni–Pt": 2.49}, "neighbours": {"Ni1, Ni2 and Ni5": "10 Ni at 2.45 to 2.64 Å and 2 Pt at 2.54 to 2.58 Å [cuboctahedron]", "Ni3": "10 Ni at 2.47 to 2.61 Å and 2 Pt at 2.58 Å [cuboctahedron]", "Ni4": "11 Ni at 2.45 to 2.58 Å and 1 Pt at 2.53 Å [cuboctahedron]", "Ni6": "8 Ni (1 at 2.47, 4 at 2.54 and 3 at 2.61 Å) and 4 Pt (1 at 2.49, 2 at 2.58 and 1 at 2.59 Å) [cuboctahedron]", "Ni7": "9 Ni at 2.49 to 2.61 Å and 3 Pt (1 at 2.52 and 2 at 2.57 Å) [cuboctahedron]", "Pt1": "10 Ni at 2.49 to 2.59 Å and 2 Pt at 2.67 Å [cuboctahedron]", "Pt2": "11 Ni at 2.52 to 2.58 Å and 1 Pt at 2.67 Å [cuboctahedron]"}, "lowest_mixture_of_other_formulas": [{"formula": "Ni3Pt", "space_group": "Pm-3m", "share_of_atoms": 0.75, "formation_energy_eV_per_atom": -0.09, "structure_is_from": "the Materials Project"}, {"formula": "Ni", "share_of_atoms": 0.25}], "energy_above_that_mixture_meV_per_atom": 23}, "structure": {"cell": {"a": 7.168, "b": 7.147, "c": 7.233}, "sites": [["Ni", "2a", 0, 0, 0], ["Ni", "2a", 0, 0, 0.4829], ["Ni", "2b", 0.5, 0, 0.4876], ["Ni", "4c", 0.2464, 0, 0.2478], ["Ni", "4d", 0, 0.2404, 0.2417], ["Ni", "4e", 0.5, 0.2472, 0.2486], ["Ni", "8f", 0.2437, 0.2488, 0.4915], ["Pt", "2b", 0.5, 0, 0.0054], ["Pt", "4c", 0.243, 0, 0.7376]], "relaxed_in": "r²SCAN", "before_relaxation": {"source": "a calculated one from the Alexandria database", "space_group": "Amm2", "cell": {"a": 7.199, "b": 7.257, "c": 7.312}, "sites": [["Ni", "2a", 0, 0, 0], ["Ni", "2a", 0, 0, 0.4837], ["Ni", "2b", 0.5, 0, 0.487], ["Ni", "4c", 0.2462, 0, 0.2481], ["Ni", "4d", 0, 0.2411, 0.2419], ["Ni", "4e", 0.5, 0.2475, 0.2473], ["Ni", "8f", 0.2446, 0.2487, 0.492], ["Pt", "2b", 0.5, 0, 0.0048], ["Pt", "4c", 0.2431, 0, 0.7378]]}}, "notes_on_the_results": {"notes": ["The relaxed crystal is itself among the listed phases, one from Alexandria."]}, "run_times": {"relaxation_and_ground_state": ["The learned potential PET-OMat, first guess at the structure, which DFT may not use (16 atoms): 9 s on 4 vCPUs (Intel Xeon).", "r²SCAN single point, 2 runs (16 atoms): 36 s (256 k-points, light settings) and 58 s (72 k-points, spin-polarised) on 4 vCPUs (AMD EPYC).", "r²SCAN single point, 3 runs (16 atoms): from 31 s (500 k-points) to 71 s (500 k-points, spin-polarised) on 16 vCPUs (AMD EPYC), summing to 2.2 min.", "r²SCAN relaxation, 2 runs (16 atoms, 216 k-points, 5 steps): 24 s and 56 s (spin-polarised) on 16 vCPUs (AMD EPYC).", "r²SCAN single point, 11 runs (16 atoms, 256 k-points, spin-polarised, light settings): 78 s to 14 min each on 16 vCPUs (AMD EPYC), summing to 76 min.", "r²SCAN single point with band energies (16 atoms, 500 k-points, bands at 222 k-points, spin-polarised): 1.9 min on 16 vCPUs (AMD EPYC).", "r²SCAN single point with density of states (16 atoms, 108 k-points, 864-point k-mesh for the density of states, spin-polarised): 50 s on 16 vCPUs (AMD EPYC).", "r²SCAN+SOC single point with density of states (16 atoms, 108 k-points, 864-point k-mesh for the density of states): 15 min on 16 vCPUs (AMD EPYC).", "Together these used 26 vCPU-hours."]}}